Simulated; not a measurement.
{"formula": "La3NTe3", "space_group": "C2/m", "property": "infrared spectrum", "method": {"name": "r²SCAN+rVV10, from the harmonic vibrations at Γ and the Born charges, with the response to a field in r²SCAN", "program": "dft", "known_error": "In our tests of r²SCAN on 200 measured infrared and Raman lines of 41 crystals, half of the frequencies were within 1.6% and nine in ten within 7%, soft ones worst, but no intensity was compared with a measurement."}, "notes": ["By symmetry, the optical modes are 11Ag + 10Bg, seen in Raman spectra alone; and 7Au + 11Bu, seen in infrared spectra alone.", "Only a few kinds of bond are examined in naming a mode's motion, so it may also stretch others.", "The lines are at their harmonic, transverse frequencies. Stability away from Γ wasn't calculated. Intensities are areas, averaged over directions and for a mole of the formula as it's written. A relative one has the largest as 100, and is null where symmetry forbids the line. Brackets give the direction of the field that is absorbed. Only the main shares of the kinetic energy are given.", "The values leave out spin–orbit coupling.", "The remaining notes are on the crystal's structure and ground state.", "The gap in r²SCAN+rVV10 is typically 20 to 30% too narrow, by our tests."], "caution": "Some of these results are doubtful; see the notes after them.", "values": {"infrared_active_lines": 18, "strongest_line_cm-1": 389, "its_intensity_km_per_mol": 1797, "total_intensity_km_per_mol": 6074, "highest_polar_longitudinal_frequency_cm-1": 503, "lines": [{"frequency_cm-1": 21, "symmetry": "Bg", "relative_intensity": null, "raman_active": true, "kinetic_energy": "La 76%, Te 24%", "motion": "turns La₆N₂ groups"}, {"frequency_cm-1": 39, "symmetry": "Au (∥ b)", "relative_intensity": 4, "raman_active": false, "kinetic_energy": "La 61%, Te 39%", "motion": "stretches La–Te"}, {"frequency_cm-1": 59, "symmetry": "Bg", "relative_intensity": null, "raman_active": true, "kinetic_energy": "Te 75%, La 25%"}, {"frequency_cm-1": 59, "symmetry": "Bu (⊥ b)", "relative_intensity": 3, "raman_active": false, "kinetic_energy": "Te 86%"}, {"frequency_cm-1": 60, "symmetry": "Bg", "relative_intensity": null, "raman_active": true, "kinetic_energy": "La 60%, Te 39%", "motion": "turns La₆N₂ groups"}, {"frequency_cm-1": 61, "symmetry": "Ag", "relative_intensity": null, "raman_active": true, "kinetic_energy": "La 68%, Te 31%", "motion": "turns La₆N₂ groups"}, {"frequency_cm-1": 65, "symmetry": "Ag", "relative_intensity": null, "raman_active": true, "kinetic_energy": "Te 95%"}, {"frequency_cm-1": 75, "symmetry": "Bu (⊥ b)", "relative_intensity": 2, "raman_active": false, "kinetic_energy": "Te 87%"}, {"frequency_cm-1": 76, "symmetry": "Bg", "relative_intensity": null, "raman_active": true, "kinetic_energy": "Te 66%, La 34%"}, {"frequency_cm-1": 77, "symmetry": "Au (∥ b)", "relative_intensity": 0, "raman_active": false, "kinetic_energy": "La 62%, Te 38%", "motion": "bends La₆N₂ groups"}, {"frequency_cm-1": 83, "symmetry": "Bu (⊥ b)", "relative_intensity": 5, "raman_active": false, "kinetic_energy": "Te 66%, La 33%"}, {"frequency_cm-1": 85, "symmetry": "Au (∥ b)", "relative_intensity": 2, "raman_active": false, "kinetic_energy": "Te 64%, La 36%", "motion": "stretches La–Te"}, {"frequency_cm-1": 87, "symmetry": "Bg", "relative_intensity": null, "raman_active": true, "kinetic_energy": "Te 71%, La 28%"}, {"frequency_cm-1": 88, "symmetry": "Ag", "relative_intensity": null, "raman_active": true, "kinetic_energy": "Te 69%, La 31%"}, {"frequency_cm-1": 94, "symmetry": "Bg", "relative_intensity": null, "raman_active": true, "kinetic_energy": "Te 57%, La 43%"}, {"frequency_cm-1": 97, "symmetry": "Au (∥ b)", "relative_intensity": 9, "raman_active": false, "kinetic_energy": "La 68%, Te 32%", "motion": "stretches La–Te"}, {"frequency_cm-1": 98, "symmetry": "Ag", "relative_intensity": null, "raman_active": true, "kinetic_energy": "Te 70%, La 29%"}, {"frequency_cm-1": 101, "symmetry": "Bg", "relative_intensity": null, "raman_active": true, "kinetic_energy": "Te 58%, La 41%", "motion": "stretches La–Te"}, {"frequency_cm-1": 102, "symmetry": "Bu (⊥ b)", "relative_intensity": 4, "raman_active": false, "kinetic_energy": "Te 66%, La 33%", "motion": "stretches La–Te"}, {"frequency_cm-1": 109, "symmetry": "Bu (⊥ b)", "relative_intensity": 9, "raman_active": false, "kinetic_energy": "La 61%, Te 39%", "motion": "stretches La–Te"}, {"frequency_cm-1": 111, "symmetry": "Bg", "relative_intensity": null, "raman_active": true, "kinetic_energy": "Te 57%, La 43%", "motion": "stretches La–Te"}, {"frequency_cm-1": 111, "symmetry": "Au (∥ b)", "relative_intensity": 5, "raman_active": false, "kinetic_energy": "Te 78%, La 22%", "motion": "stretches La–Te"}, {"frequency_cm-1": 112, "symmetry": "Bu (⊥ b)", "relative_intensity": 12, "raman_active": false, "kinetic_energy": "La 52%, Te 48%", "motion": "stretches La–Te"}, {"frequency_cm-1": 117, "symmetry": "Ag", "relative_intensity": null, "raman_active": true, "kinetic_energy": "La 60%, Te 39%"}, {"frequency_cm-1": 122, "symmetry": "Bg", "relative_intensity": null, "raman_active": true, "kinetic_energy": "Te 52%, La 48%", "motion": "stretches La–Te"}, {"frequency_cm-1": 125, "symmetry": "Bu (⊥ b)", "relative_intensity": 0, "raman_active": false, "kinetic_energy": "La 59%, Te 41%", "motion": "bends La₆N₂ groups"}, {"frequency_cm-1": 125, "symmetry": "Ag", "relative_intensity": null, "raman_active": true, "kinetic_energy": "La 87%", "motion": "bends La₆N₂ groups"}, {"frequency_cm-1": 141, "symmetry": "Bu (⊥ b)", "relative_intensity": 14, "raman_active": false, "kinetic_energy": "Te 70%, La 30%", "motion": "stretches La–Te"}, {"frequency_cm-1": 143, "symmetry": "Au (∥ b)", "relative_intensity": 0, "raman_active": false, "kinetic_energy": "La 98%", "motion": "bends La₆N₂ groups"}, {"frequency_cm-1": 149, "symmetry": "Ag", "relative_intensity": null, "raman_active": true, "kinetic_energy": "La 86%", "motion": "bends La₆N₂ groups"}, {"frequency_cm-1": 159, "symmetry": "Ag", "relative_intensity": null, "raman_active": true, "kinetic_energy": "Te 59%, La 40%", "motion": "stretches La–Te"}, {"frequency_cm-1": 182, "symmetry": "Bu (⊥ b)", "relative_intensity": 0, "raman_active": false, "kinetic_energy": "La 99%", "motion": "stretches La–N"}, {"frequency_cm-1": 200, "symmetry": "Ag", "relative_intensity": null, "raman_active": true, "kinetic_energy": "La 91%", "motion": "stretches La–N symmetrically"}, {"frequency_cm-1": 280, "symmetry": "Ag", "relative_intensity": null, "raman_active": true, "kinetic_energy": "N 98%", "motion": "stretches La–N antisymmetrically"}, {"frequency_cm-1": 379, "symmetry": "Bu (⊥ b)", "relative_intensity": 69, "raman_active": false, "kinetic_energy": "N 97%", "motion": "stretches La–N"}, {"frequency_cm-1": 389, "symmetry": "Bu (⊥ b)", "relative_intensity": 100, "raman_active": false, "kinetic_energy": "N 97%", "motion": "stretches La–N"}, {"frequency_cm-1": 440, "symmetry": "Bg", "relative_intensity": null, "raman_active": true, "kinetic_energy": "N 97%", "motion": "stretches La–N antisymmetrically"}, {"frequency_cm-1": 442, "symmetry": "Ag", "relative_intensity": null, "raman_active": true, "kinetic_energy": "N 97%", "motion": "stretches La–N symmetrically"}, {"frequency_cm-1": 446, "symmetry": "Au (∥ b)", "relative_intensity": 99, "raman_active": false, "kinetic_energy": "N 97%", "motion": "stretches La–N antisymmetrically"}]}, "structure": {"cell": {"a": 8.797, "b": 13.007, "c": 7.905, "beta": 102.78}, "sites": [["La", "4i", 0.1031, 0, 0.3371], ["La", "8j", 0.2049, 0.3555, 0.2197], ["N", "4i", 0.1691, 0, 0.6508], ["Te", "4g", 0, 0.1633, 0], ["Te", "4h", 0, 0.2525, 0.5], ["Te", "4i", 0.3895, 0, 0.1541]], "relaxed_in": "r²SCAN+rVV10", "starting_structure": "a calculated one from the Alexandria database"}, "ground_state": {"method": "r²SCAN+rVV10", "program": "dft", "energy_above_hull_meV_per_atom": 32, "magnetic_order": "none"}, "notes_on_the_results": {"notes": ["The second strongest line, at 446 cm⁻¹, is 99% as strong as the strongest, so a small error could make them change places.", "The Born charges, as means over directions and each element's atoms, are 4.15 for La, −4.56 for N and −2.63 for Te. A line's dipole needn't follow from the mean Born charges, since their principal values run from 3.14 to 5.55 for La, from −5.26 to −3.54 for N and from −3.16 to −2.15 for Te."]}, "run_times": {"this_property": ["r²SCAN+rVV10 finite-difference Γ-point phonons with their ground state (14 atoms, 36 k-points): 1.9 min on 16 vCPUs (AMD EPYC).", "r²SCAN DFPT permittivity and Born charges with their ground state (14 atoms, 36 k-points, further k-points of its own for the field's response): 47 s on 16 vCPUs (AMD EPYC).", "Together these used 44 vCPU-minutes."]}}